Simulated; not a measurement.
{"formula": "C9H10AgNO2", "space_group": "P2_1", "property": "orbital make-up of the electronic states", "method": {"name": "r²SCAN+rVV10, with Löwdin's projections of the states", "program": "our DFT code", "known_error": "In our tests on 61 crystals, our DFT code and VASP agreed within 0.05 eV on a centre and 1 point on a share nine times in ten, but another choice of orbitals often changes a share by 10 to 60% of itself, and typically moves a centre by 0.1 eV, or by 0.3 for an early metal's d and 0.7 for a metal's p."}, "notes": ["Our DFT code projects the states on free atoms' orbitals, made orthogonal by Löwdin's method, and our own script averages over energy, so counts and shares are approximate.", "A shell's centre is the mean energy of the middle 80% of its filled states, over all its element's atoms, and its marks are the means around their 10% and 90% points. Its count includes its share of the bonds, so a formally empty shell has one too.", "What a shell has below the lowest energy that is counted, as in the 2s bands of N, O and F, is left out, so its count can be short.", "Energies are from the valence-band top, and states are counted down to −12 eV. A shell may have gaps between its marks, so its centre is a mean and needn't be a level. Weight in a distant band can pull a mark far out, and the centre too.", "The shares of the highest filled and the lowest empty state are means over any states that are degenerate with them. Those within 0.3 eV can differ, since a flatter band nearby can outweigh that state.", "The rest of the states lies in shells that aren't named, such as most elements' outer s, or in no orbital, as between the atoms. Most metals' empty p shells aren't projected on, so their neighbours' counts and shares take in part of that weight.", "The remaining notes are on the crystal's structure and ground state.", "r²SCAN+rVV10 puts Cu's and Ag's filled d levels too high, so such a compound's gap is typically 0.6 to 1.1 eV too narrow, and can close."], "values": {"filled_shells": {"Ag 4d": {"electrons_per_atom": 9.8, "centre_eV": -2.22, "lower_mark_eV": -3.5, "upper_mark_eV": -1.0}, "C 2p": {"electrons_per_atom": 2.8, "centre_eV": -4.98, "lower_mark_eV": -9.4, "upper_mark_eV": -1.3}, "O 2p": {"electrons_per_atom": 4.7, "centre_eV": -3.57, "lower_mark_eV": -7.4, "upper_mark_eV": -1.0}, "N 2p": {"electrons_per_atom": 4.1, "centre_eV": -5.78, "lower_mark_eV": -8.7, "upper_mark_eV": -1.7}, "H 1s": {"electrons_per_atom": 0.7, "centre_eV": -5.88, "lower_mark_eV": -9.9, "upper_mark_eV": -3.0}}, "shares_within_0.3_eV_of_the_valence_band_top_percent": {"Ag 4d": 38, "O 2p": 20, "C 2p": 15, "N 2p": 11, "H 1s": 1, "the rest": 16}, "shares_within_0.3_eV_of_the_conduction_band_bottom_percent": {"C 2p": 78, "H 1s": 3, "O 2p": 2, "Ag 4d": 1, "N 2p": 1, "the rest": 16}, "shares_of_the_highest_filled_state_percent": {"Ag 4d": 39, "O 2p": 20, "N 2p": 14, "C 2p": 9, "the rest": 18}, "shares_of_the_lowest_empty_state_percent": {"C 2p": 73, "H 1s": 3, "Ag 4d": 1, "O 2p": 1, "N 2p": 1, "the rest": 21}}, "structure": {"cell": {"a": 7.23, "b": 6.264, "c": 9.706, "beta": 105.96}, "sites": [["Ag", "2a", 0.077, -0.0081, 0.1127], ["C", "2a", 0.0435, 0.4342, 0.2689], ["C", "2a", 0.0524, 0.1348, 0.4257], ["C", "2a", 0.0513, 0.7644, 0.6862], ["C", "2a", 0.2365, 0.4768, 0.3367], ["C", "2a", 0.2433, 0.1797, 0.4954], ["C", "2a", 0.2636, 0.7285, 0.7482], ["C", "2a", 0.3161, 0.5214, 0.8346], ["C", "2a", 0.3358, 0.3512, 0.4516], ["C", "2a", 0.465, 0.0141, 0.112], ["O", "2a", 0.385, 0.1076, -0.0022], ["O", "2a", 0.3766, 0.921, 0.1919], ["N", "2a", 0.2292, 0.516, 0.9552], ["H", "2a", 0.02, 0.5033, 0.5386], ["H", "2a", 0.0374, 0.0371, 0.8171], ["H", "2a", 0.2821, 0.64, 1.0228], ["H", "2a", 0.2771, 0.3786, 1.0104], ["H", "2a", 0.2647, 0.3827, 0.7667], ["H", "2a", 0.3072, 0.6115, 0.3021], ["H", "2a", 0.3191, 0.0842, 0.5866], ["H", "2a", 0.3267, 0.8629, 0.8172], ["H", "2a", 0.3325, 0.7201, 0.661], ["H", "2a", 0.4829, 0.3884, 0.5098]], "relaxed_in": "r²SCAN+rVV10", "starting_structure": "a measured one from the Crystallography Open Database"}, "ground_state": {"method": "r²SCAN+rVV10", "program": "our DFT code", "energy_above_hull_meV_per_atom": 170, "magnetic_order": "none"}, "notes_on_the_results": {"notes": ["The remaining notes are on the crystal's structure and ground state.", "Its volume ends 6% smaller than in the measured structure from which it began. The calculation leaves out thermal and zero-point expansion."]}, "run_times": {"this_property": ["Our DFT code, r²SCAN+rVV10 single point with density of states (46 atoms, 48 k-points, 432-point k-mesh for the density of states): 1.7 min on 16 vCPUs (AMD EPYC)."]}}